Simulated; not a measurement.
{"formula": "Sr3OS2", "space_group": "P-3m1", "property": "relaxed structure and formation energy", "method": {"name": "r²SCAN", "program": "dft", "known_error": "On compounds other than oxides and halides in our tests, it missed measured formation enthalpies by 0.06 eV per atom and volumes by 1.6% on average. Its competing phases and elements may have used any of our builds. Put on one zero, their energies agreed within 0.13 meV per atom in nine of ten, but about one magnetic run in fifty ended in another state."}, "notes": ["A learned potential took the relaxation's first steps, and DFT finished it. No distortion of lower symmetry was looked for, except any that an order of spins or orbitals brings, so the crystal may be unstable against one.", "The hull is built from a list of measured and predicted phases of these elements, in the same method. Most of those were relaxed by a learned potential and then loosely by DFT, which in a few left the potential's cell as it was.", "A label such as Sr1 counts that element's sites, in the structure's order.", "Our list of phases has no other structure of this formula, so none was compared.", "The gap in r²SCAN is typically 20 to 30% too narrow, by our tests."], "values": {"formation_energy_eV_per_atom": -2.532, "energy_above_hull_meV_per_atom": 103, "cohesive_energy_eV_per_atom": 4.89, "band_gap_eV": 2.86, "gap_is_direct": false, "least_direct_gap_eV": 3.31, "density_g_per_cm3": 4.0, "volume_Å3_per_atom": 23.75, "magnetic_order": "none", "dimensions_of_bonding": 3, "is_polar": false, "nearest_neighbours_Å": {"Sr–O": 2.72, "Sr–S": 2.96}, "neighbours": {"Sr1": "6 S at 2.96 Å [SrS₆ octahedron, angles 86 to 94°]", "Sr2": "3 O at 2.72 Å and 3 S at 2.96 Å [SrO₃S₃ octahedron, angles 87 to 96°]", "O": "6 Sr at 2.72 Å", "S": "6 Sr at 2.96 Å"}, "shortest_distances_of_other_pairs_Å": {"Sr–Sr": 3.64}, "lowest_mixture_of_other_formulas": [{"formula": "SrS", "space_group": "Fm-3m", "share_of_atoms": 0.667, "formation_energy_eV_per_atom": -2.464, "structure_is_from": "the Materials Project"}, {"formula": "SrO", "space_group": "Fm-3m", "share_of_atoms": 0.333, "formation_energy_eV_per_atom": -2.976, "structure_is_from": "the Materials Project"}], "energy_above_that_mixture_meV_per_atom": 103}, "structure": {"cell": {"a": 4.052, "c": 10.024}, "sites": [["Sr", "1a", 0, 0, 0], ["Sr", "2d", "1/3", "2/3", 0.361], ["O", "1b", 0, 0, 0.5], ["S", "2d", "1/3", "2/3", 0.8193]], "relaxed_in": "r²SCAN", "before_relaxation": {"source": "a calculated one from the Open Quantum Materials Database", "space_group": "P-3m1", "cell": {"a": 4.054, "c": 10.06}, "sites": [["Sr", "1a", 0, 0, 0], ["Sr", "2d", "1/3", "2/3", 0.3596], ["O", "1b", 0, 0, 0.5], ["S", "2d", "1/3", "2/3", 0.8202]]}}, "notes_on_the_results": {"notes": ["Through its 6 S, Sr1 shares edges with 12 Sr, and corners with 6 Sr (Sr–S–Sr 180°). Through its 3 O and 3 S, Sr2 shares edges with 12 Sr, and corners with 6 Sr (Sr–O/S–Sr 180°).", "The formation energy is relative to fcc Sr (ferromagnetic in r²SCAN, unlike the real metal; the moments lower that metal by about 8 meV per Sr atom), O₂ molecules and orthorhombic S₈.", "No moments survive from a start with parallel spins.", "The band gap is indirect, from Γ to M. The least direct gap lies at M."]}, "run_times": {"relaxation_and_ground_state": ["The learned potential PET-MAD, first guess at the structure, which DFT may not use (6 atoms): 10 s on 4 vCPUs (AMD EPYC).", "r²SCAN single point, 2 runs (6 atoms): 7 s (72 k-points, spin-polarised) and 8 s (243 k-points) on 4 vCPUs (AMD EPYC).", "r²SCAN relaxation (6 atoms, 72 k-points, 4 steps): 8 s on 4 vCPUs (AMD EPYC).", "r²SCAN single point with band energies, 2 runs (6 atoms, 72 k-points): 6 s (bands at 11 k-points) and 7 s (bands at 58 k-points) on 4 vCPUs (AMD EPYC).", "Together these used 3.1 vCPU-minutes."]}}